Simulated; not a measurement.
{"formula": "CoNbS2", "space_group": "P2_1/c", "property": "magnetic ground state among collinear orders", "method": {"name": "r²SCAN", "program": "dft", "known_error": "On metals of V to Ni other than oxides and halides in our tests, it told rightly whether a magnet has a net moment or is an antiferromagnet in 82 of 96, made strong magnets' net moments 14% too large on average, and gave moments to 13 of 22 that have no magnetic order. Its competing phases and elements may have used any of our builds. Put on one zero, their energies agreed within 0.13 meV per atom in nine of ten, but about one magnetic run in fifty ended in another state."}, "notes": ["The moments are spins alone, and a site's is that within a sphere whose radius is about 0.4 of its atom's shortest bond.", "A label such as Co1 counts that element's sites, in the structure's order.", "Plain r²SCAN's moments in the antiferromagnetic metals that we tested were about right where the measured ones are large, but 1 to 2 μB too high where those are about 2 μB or less. Plain r²SCAN also gives moments, small or large, to many metals that have no magnetic order.", "Without a U, r²SCAN can turn an insulating sulfide or selenide with moments into a metal, as r²SCAN did GaV₄S₈ in our tests, though most such metals had no gap in HSE06 either.", "r²SCAN puts the magnetic metals Cr, Fe and Co too low in energy beside many of their compounds, so this crystal's energy above the hull may be too high."], "caution": "Some of these results are doubtful; see the notes after them.", "structure": {"cell": {"a": 5.699, "b": 12.952, "c": 8.804, "beta": 130.18}, "sites": [["Co", "4e", 0.2237, 0.1421, 0.3565], ["Co", "4e", 0.2386, 0.6398, 0.6072], ["Nb", "4e", 0.1767, 0.5642, 0.8727], ["Nb", "4e", 0.33, 0.063, 0.1266], ["S", "4e", 0.0947, 0.1985, 0.8735], ["S", "4e", 0.2186, 0.5732, 0.3724], ["S", "4e", 0.2976, 0.0779, 0.6238], ["S", "4e", 0.4014, 0.6991, 0.1222]], "relaxed_in": "r²SCAN", "starting_structure": "a calculated one from the Alexandria database"}, "values": {"magnetic_order": "antiferromagnetic", "kind_of_order_is_decided_in_this_method": true, "net_moment_μB_per_formula_unit": 0.0, "site_moments_μB": {"Co1": [0.95, -0.95], "Co2": [0.86, -0.86], "Nb1": [0.07, -0.07]}, "list_of_orders": [{"order": "parallel spins", "energy_meV_per_magnetic_atom": 0}, {"order": "spins opposed in none of the Co–Co pairs at 3.38 Å, half at 4.01 Å and none at 4.26 Å (0.7 μB on Co)", "energy_meV_per_magnetic_atom": 4.7}, {"order": "spins opposed in none of the Co–Co pairs at 3.38 Å, all at 4.01 Å and none at 4.26 Å (0.7 μB on Co)", "energy_meV_per_magnetic_atom": 11.2}, {"order": "the ground state's order (spins opposed in half of the Co–Co pairs at 3.38 Å, half at 4.01 Å and 1/4 at 4.26 Å)", "energy_meV_per_magnetic_atom": 11.8}, {"order": "spins opposed in all of the Co–Co pairs at 3.38 Å, none at 4.01 Å and half at 4.26 Å (0.6 μB on Co)", "energy_meV_per_magnetic_atom": 14.1}]}, "ground_state": {"method": "r²SCAN", "program": "dft", "energy_above_hull_meV_per_atom": 152}, "notes_on_the_results": {"notes": ["By their coarse meshes of k-points, the list's energies can be several meV off.", "The crystal's relaxation began in space group Pnma with 16 atoms in the primitive cell, and didn't keep that symmetry.", "Spins are parallel out to 3.12 Å, and opposed in all of the Co1–Co2 pairs at 3.61 Å and in half at 4.02 Å. The spins form (100) layers 2.0 to 2.3 Å apart, two up and two down.", "This is the lowest state found from 17 collinear starts. The list's distances and energies, per Co, are from rougher runs with fewer k-points, on the structure to which parallel spins first relaxed. With the two compared states relaxed and with the full k-points, this state lies 4.3 meV per Co below parallel spins. The list leaves out further states, from +12.6 up.", "This order ends lower than in the list, after a relaxation that shifts atoms by up to 0.13 Å.", "Parallel spins gain 14.5 meV per Co by a distortion that changes the crystal's symmetry, to which an opposed order led, and the comparison allows for that."]}}